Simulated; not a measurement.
{"film": "amorphous InGaZnO₄ of low density (5.53 g/cm³)", "defect": "a doubly ionised oxygen vacancy", "series": "Oxygen vacancies in whole cells of amorphous In–Ga–Zn oxides, from film to film", "method": "Plane-wave PAW DFT in our DFT code, at the one k-point (¼, ¼, ¼) and at the film's own fixed lattice. r²SCAN found the structures, with the middle of a smooth cutoff at 330 eV in the searches and then at 540 eV. HSE06, DD-PBE0 and HISS are single points at those structures, at 510 eV. DD-PBE0 has 1/ε∞ = 0.292 of exact exchange, by the film's calculated ε∞, and HISS is a double range-separated hybrid. An even number of electrons was relaxed without spin, and then tested for a lower magnetic state in r²SCAN, but not in the hybrids. \"HSE06, relaxed\" has each structure converged again in HSE06. The search alone was at the k-point (½, ½, ½). A site is named by the metals about its O in the perfect film. A vacancy's site is the O's place that is left over when all O are matched to those by the least movement. The vacancy was relaxed at every O, and again with each near O halfway into it. Further starts came from a learned potential, which relaxed nine hard shakes at every O, and annealed the 16 lowest sites for 16 ps at up to 900 K. The neutral vacancy was relaxed at every O and about the lowest ionised forms, with metals drawn together, but had no anneal of its own, which may raise the level. A neutral form counts only if it keeps its electrons, though one that gives them to the conduction band may lie lower. A minimum or a hop wasn't kept if its atoms that move over 0.5 Å (16 or more, for a neutral form) form a chain across the cell, and so join their own images. A glass can relax for good when it's disturbed. So at low or limiting minima the defect was undone and the film relaxed, and any gain of over 0.05 eV was added back there, and at each minimum that is nearer to that film than to the first. That test can miss a gain, so a low site may still owe some of its depth to one. It can also find a gain that a form hadn't taken, which puts that form too high. A vacancy's O was put back in its own place and in other holes, 24 of them for the lowest sites. A minimum's chain across the cell was counted from the first film. But once the search had ended, up to two refused minima of charge +2 were tested further, if they lay over 0.05 eV under the lowest and had no chain as counted from a film that had relaxed for good. Each was kept if it stayed that low after more tests for a gain, and also after allowing for its change against plain vacancies in a cell four times as large. A gain that those tests found was also added back at any kept minimum that is nearer to its film than to every earlier one. The table's energies are r²SCAN single points at 540 eV on the search's structures. An O's lowest minimum may also be one that the search for hops came upon, and the low sites were searched hardest. The cell's lowest were relaxed again at 540 eV. A linear fit of ours, of the hybrids' energies to interatomic distances, then picked any further minima of charge +2 that a hybrid might put under the lowest, and up to three of those were converged too. One was passed over if it lay in another relaxed film, or if its own or a neighbour's undoing showed a gain in r²SCAN, or by that fit one of over half its depth in a hybrid. No value is the fit's. A formation energy has the Fermi level at the same method's conduction edge, with the atoms at rest, counts O from ½O₂ and H from ½H₂, and has Kumagai and Oba's correction for a charge's images, as the mean over the cell's converged structures at that charge. The level is the Fermi level at which the lowest forms that were found at the two charges tie, wherever they lie in the cell. It's counted from that edge, so one in the gap is negative. Lengths, charges and harmonic wavenumbers are r²SCAN's. In, Ga and Zn count as bonded to O within 2.65, 2.35 and 2.5 Å, and to H within 2.45, 2.2 and 2.25. A bond to O is broken or made if it passes that by 0.15 Å on both sides.", "film's_making": "The film is modelled by 8 cubic, periodic and stoichiometric cells of 168 atoms, with no surface and no hydrogen of their own. A learned potential cooled each from a melt, at 10 K/ps from 1,900 to 700 K, in a swollen box that it then released, which left it less dense, with wider voids. r²SCAN relaxed the cells to zero pressure, though a cube keeps a shear stress of about 1 GPa, and aged them: it put a vacancy (neutral, and +2) or a proton at each O, or a hydride beside each metal atom, relaxed, undid that and relaxed again, and kept any form that was over 0.04 eV lower with no O–O or metal–metal bond. A wider search can still find lower ones. A sputtered or ALD film isn't made so, and its structure may differ.", "known_errors": "In six cells of different compositions, r²SCAN's search for the ionised vacancy went on with more starts at every O, about 65% more hops and a longer anneal at 1,000 K, which lowered the lowest site in two, by 0.05 and 0.15 eV (2 and 10% of the long-range barrier). None of those cells was of lowered density. A minimum that is nearer to several relaxed films than to the first takes the greatest of their gains, which may be too much. At the search's own sites every method takes r²SCAN's gain, which the lowest has in about a third of the cells. Some of a site's depth in a hybrid may be a gain of the film's that r²SCAN lacks. The remaining tests were of defects at single sites in such films. Forms in five compositions were relaxed again in cells eight times as large, in r²SCAN at the lower cutoff and with no new search. Some bare vacancies then gave their electrons to the band, and fell by 0.4 to 1.5 eV (30% of r²SCAN's gap or more), so the small cell can hold forms that a film wouldn't. They were all three neutral ones whose filled level lay within 0.3 eV of the conduction edge, three of 13 from there to 0.7, and seven of nine at +1 within 0.6, but none of 13 deeper forms. With electrons kept at the defect, 39 levels moved by 0.05 eV (root mean square; 4% of that gap), and 81 formation energies by 0.06, but 20 others, in which more than five atoms move over 0.5 Å, by 0.18 (15%). At the same structures, 16 r²SCAN levels differed in VASP by 0.04 eV, and 40 formation energies by 0.07 (root mean squares; 3 and 5% of the gap). From each method's conduction edge, 29 levels lay on average 0.57 eV higher in r²SCAN than in the RPA with G₀W₀'s edge, and 0.40 higher in HSE06 (19 and 14% of G₀W₀'s gap). DD-PBE0's and HISS's differed from the RPA's by 2 and 5% of it (root mean squares), though their gaps are 17% wider.", "lab_check": "We found no measured thermodynamic level or formation energy of this defect in an amorphous film, so those and their trends with composition are unchecked. In crystalline ZnO, each method makes the vacancy deep, with no stable +1 charge, as is observed. Its filled level's depth there was 32% (1.0 eV) less than its absorption peak's energy in HSE06, which misses our bar of 0.8 eV, and 9 to 11% less in DD-PBE0 and HISS. With no bar set, 53 neutral vacancies' filled levels in amorphous InGaZnO₄ were compared with the mean optical depths of states in two sorts of transistor, which were put down to vacancies only by comparison with DFT. On average HSE06's were 17 and 31% too shallow, DD-PBE0's 36 and 13% too deep, and HISS's within 15%. HSE06's gap of amorphous InGaZnO₄ is 21% under measured ones, and DD-PBE0's and HISS's are 8 to 9% over.", "cell": {"name": "cell 3", "atoms": "In24 Ga24 Zn24 O96", "side_Å": 13.13, "film's_density_g/cm³": 5.53, "defects_per_cm³": "4e+20"}, "table_in_r²SCAN": {"columns": "the O that was taken out and its metals; after a plain relaxation, the O whose place is vacant, the furthest move of an atom in Å and the energy; and the energy of the lowest minimum that was found with the first O's place vacant. Energies are in eV, over the table's lowest.", "rows": ["72 In3Ga 72 0.3 1.91 1.83", "73 In2Zn 73 0.5 1.83 1.83", "74 In2Zn 74 1.3 1.31 1.19", "75 InGaZn 75 1.3 1.97 1.97", "76 Ga2Zn 76 0.8 1.73 1.65", "77 In3Ga 77 0.8 1.60 1.60", "78 InZn3 78 1.0 1.67 1.67", "79 InGa2 79 0.8 2.16 1.20", "80 Ga2Zn 80 1.1 1.80 1.62", "81 In4 81 1.0 1.63 1.63", "82 InGa2 100 2.0 0.44 1.34", "83 In2Zn2 83 0.7 1.97 1.93", "84 In3Ga 84 1.0 2.13 2.05", "85 InGa2 85 0.9 1.30 1.30", "86 Ga2 165 1.8 0.89 0.84", "87 In3 87 0.5 2.82 2.56", "88 InGaZn 88 1.1 1.88 1.88", "89 In3 89 0.6 2.75 2.75", "90 In2Ga 90 0.6 2.61 2.46", "91 Ga2Zn 147 2.0 0.61 1.42", "92 Ga2Zn2 92 1.1 1.29 1.29", "93 InZn2 93 0.8 2.05 0.00", "94 In2Ga 94 1.3 0.49 0.45", "95 Ga2Zn2 95 0.8 1.52 1.40", "96 GaZn2 147 2.2 1.46 none", "97 GaZn2 97 1.6 2.00 1.05", "98 GaZn3 98 1.0 1.61 1.61", "99 In2Zn 99 1.1 1.77 1.75", "100 GaZn2 100 0.9 0.53 0.28", "101 Ga2Zn 101 0.7 1.76 0.90", "102 InGaZn2 102 1.5 1.35 1.35", "103 InGa2 103 0.4 2.88 2.74", "104 InGaZn 104 1.1 1.31 1.31", "105 In2GaZn 105 1.8 0.16 0.09", "106 In2Zn2 106 0.7 2.02 2.00", "107 Ga3 107 0.9 1.67 1.47", "108 In2Ga 108 1.1 0.95 0.70", "109 In3Zn 109 0.6 2.51 2.50", "110 In2GaZn 110 0.8 1.52 1.52", "111 InGa2 111 0.8 2.99 2.99", "112 Ga2Zn 112 1.1 1.64 1.64", "113 In3Zn 113 0.6 2.14 0.88", "114 GaZn3 114 1.1 1.96 0.48", "115 InZn3 115 1.5 0.69 0.66", "116 GaZn2 116 0.9 0.68 0.01", "117 InGaZn2 117 1.3 2.03 2.01", "118 InGaZn2 118 0.9 2.54 2.31", "119 In4 119 0.9 1.86 1.86", "120 Ga3 120 1.0 1.78 1.63", "121 In2Zn2 121 0.9 3.02 2.71", "122 InGaZn 122 0.8 2.40 2.37", "123 InGa2 123 1.7 3.26 3.21", "124 In2Ga 76 2.0 1.75 1.52", "125 InGa2 125 1.2 1.89 1.89", "126 In2Ga 126 0.7 3.02 3.02", "127 GaZn2 127 1.1 1.62 1.62", "128 Ga2Zn2 128 0.6 2.38 2.13", "129 Ga2Zn3 129 0.6 0.99 0.45", "130 In3Zn 130 1.0 1.47 1.38", "131 GaZn2 131 0.7 1.71 1.71", "132 InGaZn2 132 0.8 0.96 0.81", "133 In2Zn2 133 1.1 0.97 0.74", "134 In3Ga 134 0.8 1.31 1.13", "135 InGaZn 135 0.8 1.36 1.25", "136 In3Zn 136 1.0 2.02 2.00", "137 InZn3 137 0.8 2.22 2.12", "138 InGa2Zn 138 0.8 2.31 2.13", "139 In3Zn 139 1.1 2.46 2.46", "140 In3Ga 140 0.7 2.13 2.13", "141 InGaZn 141 0.8 2.61 2.61", "142 In3 142 1.1 1.13 1.04", "143 Ga2Zn 143 1.0 2.16 2.14", "144 Ga2Zn 144 1.0 2.71 2.55", "145 InGaZn 145 1.4 1.18 1.18", "146 In2Zn 146 1.3 1.25 1.25", "147 InGa2Zn 147 1.3 0.48 0.48", "148 InGa2 148 1.4 2.08 2.08", "149 In2Ga 149 1.7 2.67 2.67", "150 In3Ga 150 1.4 1.51 1.51", "151 In3 151 0.9 1.32 1.32", "152 In2GaZn 152 1.1 2.64 2.64", "153 In3 115 1.8 1.06 1.29", "154 InZn2 154 1.2 1.95 1.45", "155 In2Ga2 105 2.9 0.16 2.65", "156 InGaZn2 94 2.0 0.49 1.53", "157 InGa2 157 1.4 1.92 1.79", "158 In3Ga 165 1.8 0.87 1.13", "159 InGaZn 159 1.2 1.66 1.66", "160 GaZn3 129 2.7 0.99 none", "161 In3 161 1.5 1.33 1.18", "162 InGa2 162 0.7 2.86 2.86", "163 InGaZn2 163 1.0 1.83 1.83", "164 GaZn2 164 1.4 0.74 0.74", "165 InGa2 165 1.1 0.89 0.26", "166 InGa2Zn 166 1.0 1.62 1.23", "167 GaZn2 167 1.5 1.51 1.26"], "after_a_plain_relaxation": {"mean_eV": 1.7, "standard_deviation_eV": 0.7, "mean_by_metals_eV": {"GaZn2": "1.28 at 8 sites", "In2GaZn": "1.44 at 3 sites", "InGa2Zn": "1.47 at 3 sites", "GaZn3": "1.52 at 3 sites", "InZn3": "1.53 at 3 sites", "InGaZn2": "1.53 at 6 sites", "In2Zn": "1.54 at 4 sites", "In3Ga": "1.64 at 7 sites", "Ga2Zn2": "1.73 at 3 sites", "In3": "1.73 at 6 sites", "Ga2Zn": "1.77 at 7 sites", "InGaZn": "1.79 at 8 sites", "In2Ga": "1.92 at 6 sites", "In2Zn2": "1.99 at 4 sites", "InGa2": "2.06 at 11 sites", "In3Zn": "2.12 at 5 sites"}}}, "cell's_gap_eV": {"r²SCAN": 1.5, "HSE06": 2.61, "DD-PBE0": 3.72, "HISS": 3.56, "HSE06, relaxed": 2.78}, "lowest_at_charge_+2": [{"site": "O 93 (InZn2)", "its_metals_in_the_perfect_film_(and_how_many_O_each_has)": "Zn at 1.84 Å (4 O), Zn at 1.87 Å (4 O), In at 2.11 Å (5 O)", "film's_change": {"furthest_move": "Zn by 1.86 Å", "move_over_0.5_Å": "4 Zn, 6 O and 2 In", "bonds_broken": "3 In–O, 1 Ga–O and 4 Zn–O", "bonds_made": "3 In–O and 7 Zn–O"}, "atoms_within_3.5_Å_xyz": "Zn 0.59 -0.71 1.11; O 0.81 -1.05 -0.78; O -1.42 -1.18 0.90; Zn -2.30 0.19 -0.20; O -1.52 1.10 -1.89; In -0.70 -2.48 -0.78; Ga 2.11 -0.53 -1.95; O 0.29 -0.32 3.07; O 2.01 1.29 -2.21; O 1.97 -1.89 1.82; O 0.61 3.22 -0.52", "formation_energy_eV": {"r²SCAN": 2.18, "HSE06": 2.5, "DD-PBE0": 3.49, "HISS": 3.69, "HSE06, relaxed": 2.58}}, {"site": "O 116 (GaZn2)", "its_metals_in_the_perfect_film_(and_how_many_O_each_has)": "Ga at 1.85 Å (4 O), Zn at 1.87 Å (3 O), Zn at 1.97 Å (4 O)", "film's_change": {"furthest_move": "O by 2.02 Å", "move_over_0.5_Å": "5 O, 1 Ga and 1 Zn", "bonds_broken": "1 Ga–O and 2 Zn–O", "bonds_made": "1 Ga–O and 3 Zn–O"}, "atoms_within_3.5_Å_xyz": "Zn 1.72 1.32 -0.75; O 2.01 -0.66 -1.00; Zn 0.64 -2.11 -0.94; O -1.30 0.84 2.45; O -0.33 -3.09 0.33; O 0.99 2.97 -0.28; Ga 0.37 0.44 3.12; O 1.58 1.54 2.33; Zn -0.51 -2.45 2.07; O 0.76 -1.31 2.89", "formation_energy_eV": {"r²SCAN": 2.2, "HSE06": 2.45, "DD-PBE0": 3.38, "HISS": 3.31, "HSE06, relaxed": 2.55}}], "lowest_at_charge_0,_from_216_starts": [{"site": "O 146 (In2Zn)", "trapped_electrons": {"of_the_highest_filled_level": "In with 4 O has 23% (and gains 0.72 e), Zn with 3 O has 21% (and gains 0.38 e)", "closest_of_those_metals": "In–Zn at 2.63 Å, against 3.41 in the perfect film"}, "film's_change": {"furthest_move": "O by 1.19 Å", "move_over_0.5_Å": "3 O, 1 In and 1 Zn", "bonds_broken": "1 Ga–O and 2 Zn–O", "bonds_made": "3 Zn–O"}, "atoms_within_3.5_Å_xyz": "In 0.00 1.40 0.41; Zn 1.28 -0.69 -0.53; In -1.13 -1.55 1.32; O 0.83 -2.02 1.21; O -1.47 0.41 2.04; O -2.04 2.22 -0.05; O -1.50 0.65 -2.59; O -2.77 -1.31 0.10; O 1.39 -2.19 -1.75; O 1.28 1.98 2.12; O 0.69 3.19 -0.72; O 2.89 -0.15 -1.71; In -2.61 -0.97 -1.99; In -3.34 0.57 0.73", "formation_energy_eV": {"r²SCAN": 2.9, "HSE06": 2.57, "DD-PBE0": 2.62, "HISS": 2.86, "HSE06, relaxed": 2.59}}, {"site": "O 93 (InZn2)", "trapped_electrons": {"of_the_highest_filled_level": "Zn with 2 O has 24% (and gains 0.65 e), Zn with 3 O has 22% (and gains 0.48 e)", "closest_of_those_metals": "Zn–Zn at 2.34 Å, against 3.12 in the perfect film"}, "film's_change": {"furthest_move": "Zn by 0.78 Å", "move_over_0.5_Å": "1 Zn and 1 O", "bonds_broken": "1 Zn–O"}, "atoms_within_3.5_Å_xyz": "Zn 0.53 -0.07 1.33; Zn -0.70 1.39 -0.02; In -0.83 -2.12 -0.26; O 1.08 -2.02 -1.14; O -1.29 1.28 -2.06; O 1.74 -1.55 1.70; O -1.93 -1.72 1.38; Ga 1.84 -0.75 -2.26; O 1.92 1.12 -2.25; O 0.53 3.15 -0.57; O -2.51 2.11 0.32; O 0.21 -0.31 3.31; Zn 2.39 2.24 -0.63", "formation_energy_eV": {"r²SCAN": 3.01, "HSE06": 2.85, "DD-PBE0": 2.92, "HISS": 3.17, "HSE06, relaxed": 2.85}}], "level_(+2/0)_from_the_conduction_edge_eV": {"r²SCAN": 0.36, "HSE06": 0.06, "DD-PBE0": -0.38, "HISS": -0.23, "HSE06, relaxed": 0.02}, "methods_agree_on_its_sign": false, "notes": ["In the search, the defect was undone at 64 minima of charge +2, and gains of up to 0.55 eV were added back at 60 of all 586."], "run_times": ["rough r²SCAN relaxations of a search, in our DFT code, 115 runs (167 atoms): 371 to 1,932 s each on 4 vCPUs (AMD EPYC, Intel Xeon).", "relaxations with a learned potential, and not DFT, 2 runs (167 atoms): 85 to 101 s each on one shared H100.", "anneals by molecular dynamics, and relaxations with a learned potential, and not DFT, 2 runs (167 atoms): 237 to 277 s each on one shared H100.", "r²SCAN single points at the search's sites, with the search for lower states, in our DFT code, 7 runs (167 atoms): 41 to 108 s each on one H100.", "r²SCAN relaxation and single point, in our DFT code, 12 runs (167 to 168 atoms): 156 to 454 s each on 8 vCPUs (AMD EPYC, Intel Xeon).", "single points in HSE06, DD-PBE0, HISS, with the search for lower states, in our DFT code, 17 runs (167 atoms): 40 to 63 s each on one H100.", "HSE06 relaxation and single point, in our DFT code, 11 runs (167 atoms): 23 to 35 s each on one H100.", "single points in HSE06, DD-PBE0, HISS, with the search for lower states, in our DFT code (168 atoms): 55 s on one H200.", "HSE06 relaxation and single point, in our DFT code (168 atoms): 26 s on one H200.", "rough r²SCAN relaxations of a search, in our DFT code (168 atoms): 63 s on 8 vCPUs (AMD EPYC).", "single points in r²SCAN, HSE06, DD-PBE0, HISS, with the search for lower states, in our DFT code (168 atoms): 135 s on one H200.", "single points in HSE06, with the search for lower states, in our DFT code (168 atoms): 38 s on one H200.", "the whole cell's rough r²SCAN force constants, by finite differences, in our DFT code, 15 runs (167 atoms): 131 to 154 s each on one H100.", "r²SCAN saddle search and single point, in our DFT code, 6 runs (167 atoms): 247 to 336 s each on 8 vCPUs (AMD EPYC, Intel Xeon).", "HSE06 saddle search and single point, in our DFT code, 6 runs (167 atoms): 30 to 34 s each on one H100.", "the molecule O₂ in each method, in our DFT code (2 atoms): 229 s on 8 vCPUs (AMD EPYC)."]}